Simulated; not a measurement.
{"step": "COH* → OH* + C*", "face": "TiN(100)", "about": "Part of a network of reactions for the thermal atomic layer deposition of TiN on itself. The slab was cut from the crystal at rev-vdW-DF2's lattice (a = 4.230 Å), and is 6.4 Å thick, with its lowest 50% of atoms held and N and Ti outermost. In rev-vdW-DF2 it had the lowest surface energy of 6 endings with the film's own formula, of 6 low-index faces that aren't polar, each in its smallest cell. In rev-vdW-DF2's tests of this slab with Cl, CO and an adatom, a finer k-mesh than the energies' moved an energy of adsorption by up to 0.03 eV (1.4%), a wider cell (where the site was the same) by 0.010 eV (0.5%), and more held layers by 0.12 eV (6.2%), where the percentages are of those energies' mean size. Its low work function can bring the program's warning of density in the vacuum, but 7.5 Å more vacuum moved the energies of NH₃, NH₂ and Br by under 0.001 eV (0.1% of their binding). Vibrations are taken on a rigid slab, so by the reduced mass the stretch of a bond to one of its N, other than H's, can be a quarter or more too low.", "method": "Plane-wave PAW DFT in our DFT code. rev-vdW-DF2 made the structures and vibrations, from starts that learned potentials proposed, and r²SCAN+rVV10, optB88-vdW and RPBE are single points on those structures. optB88-vdW is close kin to rev-vdW-DF2, so their agreement shows little, and RPBE has no dispersion, so it binds large fragments too weakly. A star marks what is adsorbed. Each fragment is alone in its cell on a clean face, where a film that grows is crowded and rough. Energies are electronic, with no zero-point energy unless they say so. The slab is Ti48N48, with its lowest 48 atoms held, in a cell of 1.07 nm² by 22.5 Å, with a dipole correction. Its k-mesh is 2×2 shifted for structures and 3×3 for energies, which are extrapolated from a Gaussian smearing of 0.2 eV. Each energy had a search for lower electronic states. rev-vdW-DF2's also tested for a magnet, and the other methods have spin only where it found one. Wavenumbers are with the slab held still, so by the reduced mass the stretch of a bond to one of its atoms is too low, by up to about half where that atom is much the lighter. Reactants and products are each at their lowest found, and apart, from runs that aren't among those timed here. Atoms count as bonded within 1.22 times the sum of their covalent radii plus 0.1 Å, and hollows of different stacking aren't told apart.", "search": "The learned potential PET-MAD began 18 scans and 40 guesses with the bonds half made, and refined the lowest, which it also tried at 24 other places. Another learned potential climbed from 32 copies of the lowest tops. DFT tried 1 of the lowest paths, and a lower one may exist. Moves between sites and conformers are taken to be faster than the step. One calculator jumped between all these structures, which is the likely cause of any warning on its trajectory's energy.", "known_errors": ["Against 15 barriers of small molecules on Ru, Rh, Ir and NiAl, derived from measurements (three are those of functionals that match molecular beams, one of them RPBE), the mean absolute error was 0.41 eV (46% of the mean size) in rev-vdW-DF2, 0.50 (55%) in r²SCAN+rVV10, 0.35 (39%) in optB88-vdW and 0.16 (18%) in RPBE. On average rev-vdW-DF2 put the 7 from the gas 0.56 eV (77%) too low, the 5 splittings on the surface 0.29 eV (31%) too low and the 3 recombinations 0.28 eV (22%) too high. In rev-vdW-DF2, 29 differences between them of over 0.2 eV (0.87 on average) were 58% off, and 86% had the right sign. So rev-vdW-DF2 missed our pass mark (0.2 eV and 25%, with differences under 50% off and 85% right in sign). RPBE met it. Trends between faces are barely tested. No measured case had a halogen, a precursor or a large ligand, or was on Mo or a silicide.", "A random 162 steps were searched again on PET-MAD alone, about three times as hard and from another seed. In rev-vdW-DF2 its top was over 0.1 eV lower (about 14% of a typical barrier) in 24, and that much higher in 11. Only 10 of the lower ones were converged saddles that lead to the products, and those were at most 0.5 eV lower.", "As a test of the program alone, VASP made r²SCAN+rVV10 single points on the same structures for 1099 steps of smaller fragments without spin. Its barriers differed from our DFT code's by a mean 0.004 eV (0.6% of their mean size), and by at most 0.03."], "outcome": "The top is a saddle that was converged on DFT's forces, with a negative curvature along its mode. DFT relaxations from its two sides gave the structures before and after it. Those could stop at 0.05 eV/Å, so either may be a shelf and no true minimum.", "top_above_the_reactants_eV": {"rev-vdW-DF2": 0.32, "r²SCAN+rVV10": 0.28, "optB88-vdW": 0.26, "RPBE": 0.4, "range": "0.14 eV, 44% of their mean size (0.06 eV without RPBE)"}, "reaction_energy_eV": {"rev-vdW-DF2": -0.65, "r²SCAN+rVV10": -0.88, "optB88-vdW": -0.78, "RPBE": -0.69, "range": "0.23 eV, 31% of their mean size (0.23 eV without RPBE)", "signs": "agree"}, "rates": {"about": "By transition-state theory, at kT/h over the highest in free energy of the top and the two sides, with no tunnelling, diffusion or count of equivalent paths. Where two fragments meet, a constant is per site, and is to be multiplied by both coverages. The adsorbate's atoms vibrate harmonically on a rigid slab, with imaginary modes and those under 50 cm⁻¹ raised to that, which understates the entropy of what is loosely bound.", "°C": [200, 300, 400], "forward": {"rev-vdW-DF2_zero_point_change_to_the_top_eV": -0.06, "rev-vdW-DF2_prefactor_over_the_top_at_300_°C_per_s": "3.4e+12", "log10_rate_constant_per_s": {"rev-vdW-DF2": [9.7, 10.2, 10.6], "r²SCAN+rVV10": [10.1, 10.5, 10.9], "optB88-vdW": [10.3, 10.8, 11.1], "RPBE": [8.8, 9.5, 10.0], "range": [1.5, 1.3, 1.1], "range_without_RPBE": [0.6, 0.6, 0.5]}}, "backward": {"rev-vdW-DF2_zero_point_change_to_the_top_eV": 0.03, "rev-vdW-DF2_prefactor_over_the_top_at_300_°C_per_s": "9.1e+11", "log10_rate_constant_per_s": {"rev-vdW-DF2": [1.4, 3.2, 4.4], "r²SCAN+rVV10": [-0.7, 1.5, 3.0], "optB88-vdW": [0.7, 2.6, 4.0], "RPBE": [0.1, 2.1, 3.5], "range": [2.1, 1.7, 1.4], "range_without_RPBE": [2.1, 1.7, 1.4]}}}, "in_rev-vdW-DF2": {"apart": {"COH*": "C to 1 N and 2 Ti", "C*": "C to 1 N and 4 Ti", "OH*": "O to 1 Ti"}, "along_the_path": {"before": {"eV_against_the_top_on_the_structures_mesh": -0.31, "parting_C1–O2_Å": 1.43, "bonded": "C to 1 N and 2 Ti"}, "top": {"eV_against_the_top_on_the_structures_mesh": 0.0, "parting_C1–O2_Å": 1.9, "bonded": "C to 1 N and 2 Ti; O to 1 Ti"}, "after": {"eV_against_the_top_on_the_structures_mesh": -0.75, "parting_C1–O2_Å": 3.01, "bonded": "C to 1 N and 4 Ti; O to 1 Ti"}}, "at_the_top": {"bonds_to_the_slab_Å": {"C1–N(s)": [1.33], "C1–Ti(s)": [2.19, 2.41], "O2–Ti(s)": [2.07]}, "own_bonds_Å": {"O2–H3": 0.97}, "bader_charge_e": -0.36, "bader_charges_e": {"C1": 0.15, "O2": -1.04, "H3": 0.54}, "work_function_eV": {"clean": 3.17, "with_it": 3.56}, "d_band_centre_of_the_bonded_atoms_when_clean_eV": 0.79, "largest_move_of_a_slab_atom_Å": 0.21, "wavenumbers_cm-1": "270i 165 264 357 398 561 700 896 3672", "structure_Å": "C1 0.00 0.00 1.15; O2 0.82 -1.53 1.92; H3 0.10 -1.80 2.52; Ti(s) 0.03 2.06 -0.08; Ti(s) -1.72 -0.55 -0.09; N(s) 0.43 -0.12 -0.10; Ti(s) 0.88 -2.33 0.00"}}, "run_times": ["a search for a fragment's poses with the learned potential PET-MAD (99 atoms): 210 s on 16 vCPUs (AMD EPYC).", "a search for a step's saddles with the learned potential PET-MAD (99 atoms): 718 s on 16 vCPUs (Intel Xeon).", "rev-vdW-DF2 search for a saddle and its ends in our DFT code, with the learned potential PET-MAD choosing the steps (99 atoms): 1,499 s on 16 vCPUs (Intel Xeon).", "rev-vdW-DF2 relaxation of a slab in our DFT code (96 atoms): 72 s on 16 vCPUs (Intel Xeon).", "rev-vdW-DF2 single point on a slab in our DFT code, with a search for lower electronic states, 3 runs (96 to 99 atoms): 50 to 317 s each on 16 vCPUs (AMD EPYC, Intel Xeon).", "r²SCAN+rVV10 single point on a slab in our DFT code, with a search for lower electronic states, 2 runs (96 to 99 atoms): 131 to 146 s each on 16 vCPUs (AMD EPYC).", "optB88-vdW single point on a slab in our DFT code, with a search for lower electronic states, 2 runs (96 to 99 atoms): 63 to 105 s each on 16 vCPUs (AMD EPYC, Intel Xeon).", "RPBE single point on a slab in our DFT code, with a search for lower electronic states, 2 runs (96 to 99 atoms): 47 to 217 s each on 16 vCPUs (Intel Xeon).", "searches for saddles and their ends with a learned potential, and not DFT (99 atoms): 30 s on one shared H100.", "rev-vdW-DF2 force constants of an adsorbate by finite differences in our DFT code (99 atoms): 225 s on 16 vCPUs (AMD EPYC)."]}